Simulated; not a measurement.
{"formula": "RbGaO2", "space_group": "Pbca", "property": "refractive index and optical absorption", "method": {"name": "r²SCAN by independent particles, moved to HSE06's gap, without excitons, local fields, phonons or spin–orbit coupling", "program": "dft", "known_error": "In our tests on 54 crystals with direct gaps over 1.2 eV, it missed the refractive index measured below the gap by 3% on average, while Abbe numbers were about a quarter too high, and absorption near the edge was often only half the measured."}, "notes": ["The remaining notes are on the crystal's structure and ground state.", "The gap in r²SCAN is typically 20 to 30% too narrow, by our tests."], "values": {"refractive_index_at_long_wavelengths": 1.71, "electronic_permittivity": 2.92, "refractive_index_at_589_nm": 1.73, "refractive_index_at_589_nm_by_polarisation": {"along a": 1.73, "along b": 1.73, "along c": 1.74}, "birefringence_at_long_wavelengths": 0.007, "birefringence_at_589_nm": 0.007, "abbe_number": 43, "onset_of_direct_absorption_at_1_per_μm_eV": 5.0, "onset_above_band_gap_eV": 0.12, "onset_of_direct_absorption_at_10_per_μm_eV": 5.55, "direct_absorption_at_589_nm_per_μm": 0, "efficiency_of_an_ideal_solar_cell_0.5_μm_thick_by_direct_absorption_percent": 0.0}, "structure": {"cell": {"a": 5.627, "b": 11.311, "c": 16.287}, "sites": [["Rb", "8c", 0.1969, 0.2387, 0.1859], ["Rb", "8c", 0.2451, 0.0152, 0.5631], ["Ga", "8c", 0.2128, 0.2398, 0.4368], ["Ga", "8c", 0.2427, 0.006, 0.8119], ["O", "8c", 0.0522, 0.5193, 0.2213], ["O", "8c", 0.084, 0.7112, 0.0187], ["O", "8c", 0.1748, 0.5972, 0.3965], ["O", "8c", 0.1882, 0.1578, 0.8492]], "relaxed_in": "r²SCAN", "starting_structure": "a calculated one from the Materials Cloud three-dimensional crystals database, as copied in the data set Massive Atomic Diversity"}, "ground_state": {"method": "r²SCAN", "program": "dft", "energy_above_hull_meV_per_atom": 0, "magnetic_order": "none"}, "notes_on_the_results": {"notes": ["Every transition is moved up by 1.06 eV, which makes the least direct gap 4.90 eV, as in HSE06. That is also its band gap, to within 0.02 eV.", "The transition across r²SCAN's least direct gap, at Γ, is forbidden or nearly so: its Kane energy 2|p|²/m is under 0.01 eV. The first transition at that point whose mean Kane energy is 1 eV or more lies 0.09 eV higher.", "Some polarisation reaches 1 per μm at 4.99 eV, and at 5.09 eV all of them do, a spread of 0.10 eV. By axis, it is first reached at 4.99 eV along a, 4.99 eV along b and 5.09 eV along c.", "Up to 12 eV, the mean ε₂, smoothed by 0.1 eV, has peaks of 2.2 at 7.4 eV and 2.6 at 9.8 eV.", "The onsets share the error of HSE06's gap. In our tests on crystals other than halides to which it gave 4 to 6 eV, HSE06 missed 14 measured band gaps by 0.4 eV on average, nearly always too narrow, and 28 edges of absorption by as much, either way."]}, "run_times": {"this_property": ["HSE06 single point with band energies (64 atoms, 6 k-points, bands at 7 k-points): 85 s on 32 vCPUs (Intel Xeon).", "r²SCAN single point with independent-particle optics (64 atoms, 16 k-points, 8-point k-mesh for the optics, 482 bands, k·p interpolation between the k-points): 80 s on 16 vCPUs (Intel Xeon).", "r²SCAN single point with independent-particle optics (64 atoms, 16 k-points, 1 k-point for the optics, 116 empty bands): 67 s on 16 vCPUs (Intel Xeon).", "Together these used 85 vCPU-minutes."]}}